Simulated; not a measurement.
{"formula": "ZrTiN2", "space_group": "P4/mmm", "property": "surface energy and work function", "of": {"face": "(0 0 1)", "terminations": ["TiN, with ZrN at 2.21 Å beneath it as cut", "ZrN, with TiN at 2.21 Å beneath it as cut"]}, "method": {"name": "r²SCAN on a slab", "program": "dft", "known_error": "In our r²SCAN tests, work functions were 0.2 eV too low on average and up to 0.7 (37 faces of 16 crystals), and five elements' mean surface energies within 21% of measurement; compounds' are untested."}, "notes": ["The surface stress is rough: in our test on one face of a metal, it went from 0.8 to 1.9 N/m with the mesh and the thickness.", "The cut breaks 40.5 Zr–Ti (3.14 Å), 10.1 Ti–N (2.21 Å) and 10.1 Zr–N (2.21 Å) bonds per nm², for the two new faces together.", "The slab's two sides differ, so its energy and stress are their means, and any pair of numbers is in the order of the terminations.", "The slab is bare and stoichiometric. A learned potential (PET-OMat) chose its cut and starting positions, from which r²SCAN relaxed it, with its middle held. A reconstruction may have been missed, and no other thickness was tried."], "caution": "The crystal's structure or ground state is in some doubt; see the notes after the results.", "structure": {"cell": {"a": 3.141, "c": 4.427}, "sites": [["Zr", "1a", 0, 0, 0], ["Ti", "1d", 0.5, 0.5, 0.5], ["N", "1b", 0, 0, 0.5], ["N", "1c", 0.5, 0.5, 0]], "relaxed_in": "r²SCAN", "starting_structure": "an ordered model of a disordered alloy, made by putting other elements into a structure from the Materials Project or the Crystallography Open Database and relaxing it with the learned potential PET-OMat", "slab": {"atoms": 16, "thickness_A": 17.7, "surface_cell": {"a": 3.14, "b": 3.14, "gamma": 90.0}}}, "values": {"mean_surface_energy_J_per_m2": 1.56, "work_function_eV": [3.03, 2.0], "mean_tensile_surface_stress_averaged_over_directions_N_per_m": 3.8, "outer_atoms_move_out_from_slab_middle_A": [{"Ti": -0.14, "N": 0.03}, {"Zr": -0.11, "N": 0.05}]}, "ground_state": {"method": "r²SCAN", "program": "dft", "energy_above_hull_meV_per_atom": 87, "magnetic_order": "none"}, "notes_on_the_results": {"notes": ["The remaining notes are on the crystal's structure and ground state.", "Another structure of this formula, one from the Materials Project in space group R-3m, lies 27 meV per atom below the crystal."]}, "run_times": {"this_property": ["The learned potential PET-OMat, first guess at the structure, which DFT may not use (4 atoms): 7 s on 4 vCPUs (Intel Xeon).", "The learned potential PET-OMat, screening and relaxations of candidate slabs, 3 runs (at most 112 atoms): from 32 s (1 face) to 96 s (12 faces) on 16 vCPUs (AMD EPYC), summing to 2.8 min.", "r²SCAN relaxation in a fixed cell, 2 runs (cell with vacuum, 5 steps): 26 s (16 atoms, 144 k-points) and 68 s (28 atoms, 81 k-points) on 4 vCPUs (Intel Xeon 6975P-C).", "r²SCAN relaxation in a fixed cell (40 atoms, 54 k-points, cell with vacuum, 6 steps): 31 s on 16 vCPUs (AMD EPYC).", "r²SCAN single point, 4 runs: from 11 s (4 atoms, 4,860 k-points) to 2.5 min (28 atoms, 169 k-points, cell with vacuum) on 4 vCPUs (Intel Xeon), summing to 3.9 min.", "r²SCAN single point, 2 runs: 10 s (8 atoms, 2,457 k-points) and 29 s (40 atoms, 117 k-points, cell with vacuum) on 16 vCPUs (AMD EPYC).", "Together these used 86 vCPU-minutes.", "These runs were for 3 cuts of its faces together."]}}